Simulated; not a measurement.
{"step": "C2H4* → 2 CH2*", "face": "Al₃Ti(110)", "about": "Part of a network of reactions for the thermal atomic layer deposition of Al3Ti on itself. The slab was cut from the crystal at rev-vdW-DF2's lattice (a = 3.833, c = 8.610 Å), and is 8.1 Å thick, with its lowest 57% of atoms held and Al outermost. In rev-vdW-DF2 it had the lowest surface energy of 23 endings of 9 low-index faces that aren't polar, each in its smallest cell, at chemical potentials midway between those of the film's equilibria with its two neighbouring solids. In rev-vdW-DF2's tests of this slab with Cl, CO and an adatom, a finer k-mesh than the energies' moved an energy of adsorption by up to 0.03 eV (1.9%), a wider cell (where the site was the same) by 0.007 eV (0.5%), and more held layers by 0.07 eV (4.5%), where the percentages are of those energies' mean size.", "method": "Plane-wave PAW DFT in our DFT code. rev-vdW-DF2 made the structures and vibrations, from starts that learned potentials proposed, and r²SCAN+rVV10, optB88-vdW and RPBE are single points on those structures. optB88-vdW is close kin to rev-vdW-DF2, so their agreement shows little, and RPBE has no dispersion, so it binds large fragments too weakly. A star marks what is adsorbed. Each fragment is alone in its cell on a clean face, where a film that grows is crowded and rough. Energies are electronic, with no zero-point energy unless they say so. The slab is Al66Ti18, with its lowest 48 atoms held, in a cell of 1.40 nm² by 25 Å, with a dipole correction. Its k-mesh is 2×2 shifted for structures and 3×3 shifted for energies, which are extrapolated from a Gaussian smearing of 0.2 eV. Each energy had a search for lower electronic states. rev-vdW-DF2's also tested for a magnet, and the other methods have spin only where it found one. Wavenumbers are with the slab held still, so by the reduced mass the stretch of a bond to one of its atoms is too low, by up to about half where that atom is much the lighter. Reactants and products are each at their lowest found, and apart, from runs that aren't among those timed here. Free molecules and solids were relaxed in rev-vdW-DF2 too, in cells and meshes of their own, and each method has one cutoff for them and the slab. Atoms count as bonded within 1.22 times the sum of their covalent radii plus 0.1 Å, and hollows of different stacking aren't told apart.", "search": "The learned potential PET-MAD began 18 scans and 40 guesses with the bonds half made, and refined the lowest, which it also tried at 24 other places. Another learned potential climbed from 32 copies of the lowest tops. DFT tried 3 of the lowest paths, and a lower one may exist. Moves between sites and conformers are taken to be faster than the step. One calculator jumped between all these structures, which is the likely cause of any warning on its trajectory's energy.", "known_errors": ["Against 15 barriers of small molecules on Ru, Rh, Ir and NiAl, derived from measurements (three are those of functionals that match molecular beams, one of them RPBE), the mean absolute error was 0.41 eV (46% of the mean size) in rev-vdW-DF2, 0.50 (55%) in r²SCAN+rVV10, 0.35 (39%) in optB88-vdW and 0.16 (18%) in RPBE. On average rev-vdW-DF2 put the 7 from the gas 0.56 eV (77%) too low, the 5 splittings on the surface 0.29 eV (31%) too low and the 3 recombinations 0.28 eV (22%) too high. In rev-vdW-DF2, 29 differences between them of over 0.2 eV (0.87 on average) were 58% off, and 86% had the right sign. So rev-vdW-DF2 missed our pass mark (0.2 eV and 25%, with differences under 50% off and 85% right in sign). RPBE met it. Trends between faces are barely tested. No measured case had a halogen, a precursor or a large ligand, or was on Mo or a silicide.", "A random 162 steps were searched again on PET-MAD alone, about three times as hard and from another seed. In rev-vdW-DF2 its top was over 0.1 eV lower (about 14% of a typical barrier) in 24, and that much higher in 11. Only 10 of the lower ones were converged saddles that lead to the products, and those were at most 0.5 eV lower.", "As a test of the program alone, VASP made r²SCAN+rVV10 single points on the same structures for 1099 steps of smaller fragments without spin. Its barriers differed from our DFT code's by a mean 0.004 eV (0.6% of their mean size), and by at most 0.03."], "outcome": "The top is a saddle that was converged on DFT's forces, with a negative curvature along its mode. DFT relaxations from its two sides gave the structures before and after it. Those could stop at 0.05 eV/Å, so either may be a shelf and no true minimum.", "top_above_the_reactants_eV": {"rev-vdW-DF2": 1.27, "r²SCAN+rVV10": 1.25, "optB88-vdW": 1.25, "RPBE": 1.17, "range": "0.10 eV, 8% of their mean size (0.02 eV without RPBE)"}, "top_above_the_free_molecule_eV": {"rev-vdW-DF2": 0.79, "r²SCAN+rVV10": 0.73, "optB88-vdW": 0.75, "RPBE": 1.34, "range": "0.61 eV, 68% of their mean size (0.06 eV without RPBE)", "signs": "agree"}, "reaction_energy_eV": {"rev-vdW-DF2": -0.24, "r²SCAN+rVV10": -0.32, "optB88-vdW": -0.28, "RPBE": -0.1, "range": "0.22 eV, 94% of their mean size (0.08 eV without RPBE)", "signs": "agree"}, "rates": {"about": "By transition-state theory, at kT/h over the highest in free energy of the top and the two sides, with no tunnelling, diffusion or count of equivalent paths. Where two fragments meet, a constant is per site, and is to be multiplied by both coverages. The adsorbate's atoms vibrate harmonically on a rigid slab, with imaginary modes and those under 50 cm⁻¹ raised to that, which understates the entropy of what is loosely bound.", "°C": [200, 300, 400], "forward": {"rev-vdW-DF2_zero_point_change_to_the_top_eV": -0.09, "rev-vdW-DF2_prefactor_over_the_top_at_300_°C_per_s": "2.4e+13", "log10_rate_constant_per_s": {"rev-vdW-DF2": [0.7, 3.0, 4.6], "r²SCAN+rVV10": [0.9, 3.1, 4.8], "optB88-vdW": [0.9, 3.1, 4.8], "RPBE": [1.8, 3.9, 5.4], "range": [1.1, 0.9, 0.8], "range_without_RPBE": [0.2, 0.1, 0.2]}}, "backward": {"rev-vdW-DF2_zero_point_change_to_the_top_eV": 0.06, "rev-vdW-DF2_prefactor_over_the_top_at_300_°C_per_s": "1.4e+13", "log10_rate_constant_per_s": {"rev-vdW-DF2": [-3.6, -0.6, 1.4], "r²SCAN+rVV10": [-4.2, -1.2, 1.0], "optB88-vdW": [-3.9, -0.9, 1.2], "RPBE": [-1.0, 1.5, 3.2], "range": [3.2, 2.7, 2.2], "range_without_RPBE": [0.6, 0.6, 0.4]}}, "from_the_gas": {"about": "Of an ideal gas that is trapped at every collision, and then either leaves or takes this step, on 15 sites a nm².", "collisions_per_site_and_s_at_10_Pa": [15000.0, 14000.0, 13000.0], "log10_chance_per_collision": {"rev-vdW-DF2": [-11.3, -9.8, -8.7], "r²SCAN+rVV10": [-10.7, -9.3, -8.3], "optB88-vdW": [-10.9, -9.5, -8.5], "RPBE": [-17.1, -14.6, -12.8], "range": [6.4, 5.3, 4.5], "range_without_RPBE": [0.6, 0.5, 0.4]}}}, "in_rev-vdW-DF2": {"apart": {"C2H4*": "C to 1 Al (×2)", "CH2*": "C to 2 Al and 1 Ti"}, "along_the_path": {"before": {"eV_against_the_top_on_the_structures_mesh": -1.0, "parting_C1–C4_Å": 1.36, "bonded": "no bond to the slab"}, "top": {"eV_against_the_top_on_the_structures_mesh": 0.0, "parting_C1–C4_Å": 2.25, "bonded": "C to 2 Al (×2)"}, "after": {"eV_against_the_top_on_the_structures_mesh": -1.27, "parting_C1–C4_Å": 3.4, "bonded": "C to 2 Al and 1 Ti (×2)"}}, "at_the_top": {"bonds_to_the_slab_Å": {"C1–Al(s)": [2.05, 2.15], "C4–Al(s)": [2.05, 2.15]}, "own_bonds_Å": {"C1–H2": 1.1, "C1–H3": 1.1, "C4–H5": 1.1, "C4–H6": 1.1}, "bader_charge_e": -1.9, "bader_charges_e": {"C1": -1.03, "H2": 0.04, "H3": 0.04, "C4": -1.03, "H5": 0.04, "H6": 0.04}, "work_function_eV": {"clean": 4.3, "with_it": 4.12}, "largest_move_of_a_slab_atom_Å": 0.16, "wavenumbers_cm-1": "408i 89 135 233 440 446 559 560 768 782 831 884 1302 1316 2965 2973 3056 3062", "structure_Å": "C1 0.00 0.00 1.62; H2 0.06 0.92 2.22; H3 0.07 -0.90 2.24; C4 -2.25 -0.08 1.62; H5 -2.31 -1.00 2.22; H6 -2.32 0.82 2.24; Al(s) 1.56 0.01 0.15; Al(s) -1.12 -0.04 -0.10; Al(s) -3.81 -0.09 0.15"}}, "notes": ["In RPBE the reactant lies above the free molecule at this structure, so that method's rates here mean little.", "No barrier was sought between the gas and its adsorbed state."], "run_times": ["a search for a fragment's poses with the learned potential PET-MAD (90 atoms): 202 s on 16 vCPUs (Intel Xeon).", "a search for a step's saddles with the learned potential PET-MAD (90 atoms): 644 s on 16 vCPUs (AMD EPYC).", "rev-vdW-DF2 search for a saddle and its ends in our DFT code, with the learned potential PET-MAD choosing the steps, 2 runs (90 atoms): 362 to 492 s each on 16 vCPUs (AMD EPYC).", "rev-vdW-DF2 relaxation of a slab in our DFT code (84 atoms): 22 s on 16 vCPUs (AMD EPYC).", "rev-vdW-DF2 single point on a slab in our DFT code, with a search for lower electronic states, 3 runs (84 to 90 atoms): 16 to 427 s each on 16 vCPUs (AMD EPYC, Intel Xeon).", "r²SCAN+rVV10 single point on a slab in our DFT code, with a search for lower electronic states, 2 runs (84 to 90 atoms): 87 to 99 s each on 16 vCPUs (AMD EPYC).", "optB88-vdW single point on a slab in our DFT code, with a search for lower electronic states, 2 runs (84 to 90 atoms): 23 to 63 s each on 16 vCPUs (AMD EPYC, Intel Xeon).", "RPBE single point on a slab in our DFT code, with a search for lower electronic states, 2 runs (84 to 90 atoms): 21 to 65 s each on 16 vCPUs (AMD EPYC, Intel Xeon).", "searches for saddles and their ends with a learned potential, and not DFT (90 atoms): 22 s on one shared H100.", "rev-vdW-DF2 force constants of an adsorbate by finite differences in our DFT code (90 atoms): 351 s on 16 vCPUs (AMD EPYC)."]}